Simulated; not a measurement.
{"formula": "K3YF7", "space_group": "Cm", "property": "relaxed structure and formation energy", "method": {"name": "r²SCAN", "program": "dft", "known_error": "On oxides and halides in our tests, it missed measured formation enthalpies by 0.07 eV per atom and volumes by 1% on average. Its competing phases and elements may have used any of our builds. Put on one zero, their energies agreed within 0.13 meV per atom in nine of ten, but about one magnetic run in fifty ended in another state."}, "notes": ["A learned potential took the relaxation's first steps, and DFT finished it. No distortion of lower symmetry was looked for, except any that an order of spins or orbitals brings, so the crystal may be unstable against one.", "The hull is built from a list of measured and predicted phases of these elements, in the same method. Most of those were relaxed by a learned potential and then loosely by DFT, which in a few left the potential's cell as it was.", "In our tests the cohesive energies of 22 transition metals missed by 0.4 eV per atom on average, and a compound carries its elements' errors in proportion.", "The states at the Fermi level are averaged over about 0.1 eV.", "A label such as K1 counts that element's sites, in the structure's order.", "The formation energy is relative to bcc K, hcp Y (ferromagnetic in r²SCAN, unlike the real metal; the moments lower that metal by about 40 meV per Y atom) and F₂ molecules.", "Our list of phases has no other structure of this formula, so none was compared.", "r²SCAN can give a metal moments that are too large, or that the real one lacks, and can choose the wrong order."], "caution": "Some of these results are doubtful; see the notes after them.", "values": {"formation_energy_eV_per_atom": -3.229, "energy_above_hull_meV_per_atom": 71, "cohesive_energy_eV_per_atom": 4.39, "band_gap_eV": 0.0, "states_at_fermi_level_per_eV_per_atom": 0.21, "unenhanced_sommerfeld_coefficient_mJ_per_K2_per_mol_of_atoms": 0.5, "density_g_per_cm3": 2.83, "volume_Å3_per_atom": 18.08, "magnetic_order": "ferromagnetic", "kind_of_order_is_decided_in_this_method": false, "net_moment_μB_per_formula_unit": 1.0, "dimensions_of_bonding": 3, "is_polar": true, "nearest_neighbours_Å": {"Y–F": 2.18, "K–F": 2.59}, "neighbours": {"K1": "7 F at 2.59 to 2.95 Å", "K2": "7 F at 2.63 to 2.72 Å", "Y": "7 F (2 at 2.18, 1 at 2.19 and 4 at 2.26 Å)", "F1, F2, F3, F4 and F5": "1 Y at 2.18 to 2.26 Å and 3 K at 2.59 to 2.95 Å"}, "shortest_distances_of_other_pairs_Å": {"K–K": 3.78, "K–Y": 3.84}, "lowest_mixture_of_other_formulas": [{"formula": "K2YF5", "space_group": "Pnma", "share_of_atoms": 0.727, "formation_energy_eV_per_atom": -3.769, "structure_is_from": "the Materials Project"}, {"formula": "KF2", "space_group": "I4/mmm", "share_of_atoms": 0.273, "formation_energy_eV_per_atom": -2.048, "structure_is_from": "our own calculations"}], "energy_above_that_mixture_meV_per_atom": 71}, "structure": {"cell": {"a": 9.065, "b": 8.683, "c": 6.668, "beta": 130.7}, "sites": [["K", "2a", 0, 0, 0], ["K", "4b", 0.0071, 0.2717, 0.5634], ["Y", "2a", 0.5588, 0, 0.1193], ["F", "2a", 0.3752, 0, 0.2225], ["F", "2a", 0.6824, 0, 0.9285], ["F", "2a", 0.8541, 0, 0.5042], ["F", "4b", 0.1167, 0.255, 0.27], ["F", "4b", 0.3669, 0.1821, 0.8107]], "relaxed_in": "r²SCAN", "before_relaxation": {"source": "a calculated one from the Alexandria database", "space_group": "Cm", "cell": {"a": 9.014, "b": 8.928, "c": 6.758, "beta": 129.02}, "sites": [["K", "2a", 0, 0, 0], ["K", "4b", 0.001, 0.2758, 0.5573], ["Y", "2a", 0.5522, 0, 0.1108], ["F", "2a", 0.3744, 0, 0.2284], ["F", "2a", 0.6779, 0, 0.9204], ["F", "2a", 0.8415, 0, 0.4957], ["F", "4b", 0.1112, 0.2584, 0.2516], ["F", "4b", 0.355, 0.1734, 0.8068]]}}, "notes_on_the_results": {"notes": ["The magnetic order is undecided, since the lowest states are too close to rank with confidence.", "Any gap is under 0.05 eV. Its Fermi level lies about 0.3 eV below a gap of about 6.7 eV, with 1 hole between them for every 11 atoms. The crystal's carriers and moments are those of holes in its anions' p bands. A functional without exact exchange spreads such holes too far, and so can a hybrid on the same symmetric structure. A real crystal would probably trap them, on single anions or in bonds between two, and not be a magnetic metal."]}, "run_times": {"relaxation_and_ground_state": ["The learned potential PET-MAD, first guess at the structure, which DFT may not use (11 atoms): 12 s on 4 vCPUs (AMD EPYC).", "r²SCAN single point, 7 runs (11 atoms): from 15 s (5×5×5 k-mesh, light settings) to 39 s (5×5×5 k-mesh, spin-polarised, light settings) on 4 vCPUs (Intel Xeon), summing to 3.1 min.", "r²SCAN single point, 20 runs (spin-polarised): from 17 s (11 atoms, 5×5×5 k-mesh, light settings) to 98 s (22 atoms, 256 k-points) on 16 vCPUs (Intel Xeon), summing to 11 min.", "r²SCAN relaxation (11 atoms, 200 k-points, spin-polarised, 8 steps): 60 s on 16 vCPUs (Intel Xeon).", "r²SCAN single point with band energies, 2 runs (11 atoms, 8×8×8 k-mesh, spin-polarised): 49 s (bands at 328 k-points) and 52 s (bands at 27 k-points) on 16 vCPUs (Intel Xeon).", "Together these used 3.9 vCPU-hours."]}}